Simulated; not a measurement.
{"formula": "GaAl7N8", "space_group": "Cm", "property": "point defect", "of": {"defect": "O on N's site", "site": ["N", "4b", 0.1471, 0.2547, 0.1709]}, "method": {"name": "HSE06 supercell at one k-point, with the atoms relaxed from where r²SCAN left them after a search in PBEsol, and corrected for its size, with r²SCAN's changes of energy in a larger supercell of 128 atoms", "program": "VASP 6.6.1, with our DFT code for the band gap and the permittivities, and pydefect 0.10.1 for the correction", "known_error": "Twenty donors' levels were 0.13 eV from measured ones on average, but the eight deeper than 0.1 eV were 0.3 off and the worst 1.2; those tests had no larger supercell and no relaxation in the hybrid."}, "notes": ["Only the nearest neighbours are listed, so longer bonds may be left out. An element's sites are numbered in the order in which the structure lists them.", "The remaining notes are on the crystal's structure and ground state.", "The gap in r²SCAN is typically 20 to 30% too narrow, by our tests."], "caution": "Some of these results are doubtful; see the notes after them.", "structure": {"cell": {"a": 10.018, "b": 6.231, "c": 7.364, "beta": 132.88}, "sites": [["Ga", "2a", 0, 0, 0], ["Al", "2a", 0.0854, 0, 0.6667], ["Al", "2a", 0.5012, 0, 0.0005], ["Al", "2a", 0.5827, 0, 0.666], ["Al", "4b", 0.2511, 0.2502, 0.5007], ["Al", "4b", 0.3348, 0.2494, 0.1681], ["N", "2a", 0.3109, 0, 0.0007], ["N", "2a", 0.3929, 0, 0.6667], ["N", "2a", 0.8053, 0, 1], ["N", "2a", 0.8928, 0, 0.6602], ["N", "4b", 0.0613, 0.2506, 0.5007], ["N", "4b", 0.1471, 0.2547, 0.1709]], "relaxed_in": "r²SCAN", "starting_structure": "an ordered model of a disordered alloy, made by putting other elements into a structure from the Materials Project or the Crystallography Open Database and relaxing it with the learned potential PET-OMat"}, "values": {"host_band_gap_eV": 5.23, "stable_charges": null, "transition_levels": [{"charges": "+1/-1", "above_valence_band_eV": null, "below_conduction_band_eV": null}]}, "ground_state": {"method": "r²SCAN", "program": "our DFT code", "energy_above_hull_meV_per_atom": 3, "magnetic_order": "none"}, "notes_on_the_results": {"notes": ["Charges from +1 to −3 were calculated, in a supercell of 64 atoms whose images lie 9.6 Å apart. There, at one mean-value k-point, away from Γ, VASP relaxed 64 defect structures with PBEsol, and then, with r²SCAN, the best at each charge that the defect held. A relaxation stops, often at its first step in the second functional, once it is predicted to gain under 4 meV more in the first or 8 meV in the second, and that gain is counted. One that runs out of steps may have up to 50 meV left. The size correction (after Kumagai and Oba) uses a static permittivity of 7.9 to 9.2 by axis. Each of three sites of N had its own search through the charges. The numbers here are for the site N6, on which the defect costs least in r²SCAN, to within 0.05 eV, at a charge of 0. Of the six sites that N has, only three were calculated.", "VASP then relaxed the perfect cell and six of the defect's structures in HSE06, on the same lattice. The perfect cell's atoms moved by up to 0.01 Å, which gained 0.01 eV, and the defect's structures were given the same moves beforehand. The valence-band top is the perfect cell's highest level, moved by r²SCAN's step from its k-point to the true top, and the gap of 5.2 eV is HSE06's by our DFT code.", "With r²SCAN, VASP also relaxed the states that are stable or nearly so in a larger supercell, of 128 atoms whose images lie 11.8 Å apart, and corrected them likewise. That changed their energies by +0.03 eV at +1, 0.00 eV at 0 and +0.07 eV at −1. HSE06 wasn't run in that cell, and its energies at those charges are given the same changes.", "As the Fermi level rises through the gap, the defect's charge seems to go from +1 to −1. (+1/−1) isn't settled: at a charge of 0, the study in r²SCAN, with self-interaction taken out, traps its electron, and the hybrid binds it less than that study does, and by under 0.6 eV if at all, starting from a structure from that study. Whatever that state's energy, the charges +1 and −1 cross 4.55 eV above the valence-band top and 0.68 eV below the conduction-band bottom, so the donor level is at least that deep. The charge of −1 may not be stable at all, since the state at a charge of 0 may lie lower.", "Counting from the valence-band top, the study from r²SCAN's energies, in the same gap, has (+1/0) at 4.16 eV; (0/−1) unsettled at 5.06 eV. That study's energy at a charge of 0 isn't plain r²SCAN's, whose self-interaction tends to spread a carrier. The trapped electron's energy is taken from its orbital, as calculated in the same structure without that carrier. Not all of that study's levels are settled.", "At a charge of +1, it has 3 Al at 1.94 Å and 1 Ga at 2.07 Å, where N had 3 Al at 1.89 Å and 1 Ga at 1.93 Å. At a charge of −1, it has 3 Al at 1.76 to 1.84 Å, where N had 3 Al at 1.89 Å and 1 Ga at 1.93 Å, and lies 0.8 Å off the site.", "The defect's own relaxation in HSE06 gained 0.01 eV at +1, 0.01 eV at −1, 0.01 eV at −2 and 0.02 eV at −3. With self-interaction taken out, the study in r²SCAN traps an electron 1.07 eV from the conduction-band bottom, at a charge of 0. Methods can differ by half an eV or more on such a carrier, even on one structure.", "The levels on the other sites are only for information, and are from r²SCAN's energies in the first supercell, counted from HSE06's valence-band top. On N3 it costs 0.02 eV more in mid-gap, and has (+1/0) at 4.26 eV; (0/−1) unsettled at 4.97 eV. On N5 it costs 0.04 eV more in mid-gap, and has (+1/−1) unsettled at 5.11 eV. So a lower state on another site may have been missed.", "These further numbers aren't settled. A state at a charge of 0 isn't counted, since a carrier is bound less than in r²SCAN with its self-interaction taken out. If it is counted, then by HSE06's own states, at +1, 0, −1, −2 and −3, the metastable (+1/0) lies 0.54 eV below the conduction-band bottom.", "HSE06 often makes so wide a gap too narrow, by a few tenths of an eV or, in the widest, by over 2 eV, so levels may lie further from one edge or both than is given, and one just inside the true gap may be missed."]}, "run_times": {"this_property": ["Our DFT code, r²SCAN single point (16 atoms, 63 k-points): 11 s on 4 vCPUs (Intel Xeon Platinum 8259CL).", "Our DFT code, HSE06 single point (16 atoms, 32 k-points): 27 s on 16 vCPUs (Intel Xeon).", "Our DFT code, r²SCAN single point with band energies (16 atoms, 108 k-points, bands at 4 k-points): 22 s on 4 vCPUs (Intel Xeon Platinum 8259CL).", "Our DFT code, r²SCAN DFPT Γ-point phonons, permittivity and Born charges with their ground state (16 atoms, 63 k-points, 63-point k-mesh for the density and further k-points of its own for the field's response): 81 s on 4 vCPUs (Intel Xeon 6975P-C).", "pydefect, finite-size charge corrections, 84 runs: 1 to 3 s each on 4 vCPUs, summing to 2.6 min.", "Its runs, timed or not, include those on the perfect crystal, and the semilocal search for the defect's structures."]}}